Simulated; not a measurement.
{"formula": "CeHO", "space_group": "P4/nmm", "property": "electric field gradients and quadrupole couplings", "method": {"name": "r²SCAN", "program": "dft", "known_error": "In our tests on 74 crystals, none a known magnet or with a U, 83 quadrupole couplings lay typically 10% from the measured ones, but small ones can be far off, and in four salts with nearly degenerate d orbitals Fe's Mössbauer splittings were mostly 1.6 to 3 times too large."}, "notes": ["Spin–orbit coupling is left out, which can move the gradients at and beside Ce. In our tests it moved some heavy elements' by next to nothing, and Bi's in Bi₂Se₃ by over half.", "The gradients are those of the magnetic state, whose order, uneven filling of the orbitals or slight distortion can give a site a gradient or an asymmetry that the structure's symmetry forbids.", "Our tests had no ²H. Where water or a CH₃, NH₃ or NH₄ group turns, a measured coupling is an average, and can be far smaller.", "The remaining notes are on the crystal's structure and ground state.", "r²SCAN leaves the 4f electron of trivalent Ce at the Fermi level, which can make an insulator a metal. A partly filled 4f shell has several states in r²SCAN, and a calculation can end in one that is up to 0.1 eV per atom above the lowest.", "Without a U, r²SCAN can turn an insulating oxide or halide with moments into a metal.", "r²SCAN can give a metal moments that are too large, or that the real one lacks, and can choose the wrong order."], "caution": "Some of these results are doubtful; see the notes after them.", "values": {"sites": null}, "structure": {"origin_choice": 2, "cell": {"a": 7.94, "c": 5.591}, "sites": [["Ce", "2a", 0.75, 0.25, 0], ["Ce", "2c", 0.25, 0.25, 0.0574], ["Ce", "4e", 0, 0, 0.5], ["O", "8i", 0.25, 0.5143, 0.2605], ["H", "8i", 0.25, 0.0186, 0.7598]], "relaxed_in": "r²SCAN", "starting_structure": "a guess, made by putting other elements into another crystal's structure, and relaxing or resizing it with learned potentials"}, "ground_state": {"method": "r²SCAN", "program": "dft", "energy_above_hull_meV_per_atom": 0, "magnetic_order": "ferromagnetic", "kind_of_order_is_decided_in_this_method": false}, "notes_on_the_results": {"notes": ["The gradients are for atoms at rest. Vzz is the tensor's principal value of largest size, in 10²¹ V/m², and η its asymmetry. C_Q is the size of eQVzz/h, for ¹⁷O, which has spin 5/2 and Q = −25.6 mb (Stone, IAEA, INDC(NDS)-0833, 2021). A site's number counts its element's sites in the structure's order. None is given as a value, since a gradient at O didn't settle.", "The gradient at O didn't settle, since its Vzz of about −0.28 changes by 0.19 on a coarser mesh of k-points.", "Vzz at other sites: Ce1 −19.3, Ce2 +5.82, Ce3 +18.4, H −0.07. Vzz at Ce is unsure, since the f shell may be partly filled, and this calculation can't be relied on for which of its orbitals are filled.", "At another element's site that isn't called unsure, a coarser mesh of k-points may change the gradient by up to a quarter, or by 0.04 × 10²¹ V/m² where it is small.", "The remaining notes are on the crystal's structure and ground state.", "The magnetic order is undecided, since the lowest states are too close to rank with confidence."]}, "run_times": {"this_property": ["r²SCAN single point with electric field gradients, with its SCF unconverged (48 atoms, 150 k-points, spin-polarised): 16 min on 16 vCPUs (Intel Xeon).", "r²SCAN single point with electric field gradients (48 atoms, 150 k-points, spin-polarised): 30 min on 32 vCPUs (Intel Xeon).", "r²SCAN single point with electric field gradients (48 atoms, 72 k-points, spin-polarised): 9.5 min on 16 vCPUs (Intel Xeon).", "Together these used 23 vCPU-hours."]}}